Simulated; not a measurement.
{"material": "amorphous Hf₆₀La₄₀ oxynitride with 46% N", "nominal_atomic_percent": {"Hf": 24.36, "La": 16.24, "N": 27.33, "O": 32.08}, "how_its_cells_were_made": "The learned potential PET-MAD-S 1.6 cooled 6 melts of about 99 atoms (starting temperature 4400 to 4500 K) at 97 to 99 K/ps, with its pressure corrected to DFT's, to 45% of their starting temperature, and then to 300 K in a few ps. VASP, in r²SCAN+rVV10 without spin, then relaxed each glass's atoms and volume at 0 K. Springs kept the hot anions from pairing. So fast a quench leaves more disorder than a real glass has, and the composition may really crystallise or unmix.", "cell": "Number 2 of 6. One cell's values scatter about the glass's.", "atoms_in_the_cell": {"Hf": 24, "La": 17, "N": 27, "O": 33}, "structure": {"method": "A learned potential's quench, last relaxed in r²SCAN+rVV10 by our DFT code.", "cubic_cell_side_angstrom": 11.625, "positions_angstrom": {"Hf": [[0.73, 0.32, 1.57], [3.75, 8.17, 9.13], [7.3, 9.94, 9.48], [5.59, 4.39, 8.84], [8.55, 3.29, 4.87], [3.8, 1.02, 1.18], [9.44, 0.12, 0.32], [4.56, 6.73, 1.56], [8.99, 4.39, 8.2], [3.59, 0.83, 5.08], [9.55, 6.35, 5.57], [4.48, 9.89, 11.57], [9.43, 9.58, 6.71], [10.76, 9.58, 9.94], [6.07, 9.49, 6.27], [4.29, 11.16, 8.55], [3.45, 5.29, 10.86], [1.79, 11.57, 10.29], [10.37, 3.18, 2.47], [6.78, 6.78, 3.99], [6.12, 1.1, 10.73], [0.27, 0.76, 5.17], [6.6, 6.94, 10.31], [7.29, 9.11, 1.18]], "La": [[0.38, 4.01, 5.7], [1.52, 8.58, 0.51], [0.35, 6.37, 8.74], [9.97, 9.77, 3.48], [3.51, 9.47, 3.68], [8.05, 3.73, 11.31], [2.6, 3.55, 2.92], [0.99, 6.85, 3.67], [6.5, 1.72, 7.05], [9.8, 6.88, 0.92], [0.32, 3.41, 11.35], [10.54, 1.22, 8.47], [1.46, 9.75, 7.02], [2.53, 2.61, 8.07], [6.76, 0.08, 3.56], [3.46, 6.21, 6.32], [5.97, 3.38, 2.7]], "N": [[8.57, 10.65, 1.81], [7.84, 5.4, 5.06], [10.45, 2.45, 4.41], [9.96, 3.47, 9.64], [5.57, 2.18, 0.74], [7.0, 2.07, 4.71], [8.07, 8.04, 11.27], [2.88, 10.67, 1.37], [7.47, 5.36, 9.21], [10.68, 1.59, 1.2], [10.7, 11.14, 6.27], [1.99, 1.85, 0.98], [5.55, 8.78, 10.05], [5.37, 5.73, 3.14], [10.37, 5.46, 7.15], [4.23, 1.53, 3.19], [5.7, 5.75, 0.01], [5.17, 10.9, 4.99], [9.17, 10.77, 10.03], [7.65, 9.1, 7.69], [6.33, 11.59, 8.74], [4.32, 9.38, 7.5], [4.1, 0.29, 10.66], [2.07, 11.14, 5.16], [0.06, 10.75, 0.02], [5.31, 8.74, 1.67], [2.77, 9.68, 10.09]], "O": [[11.28, 7.75, 10.81], [2.74, 7.58, 2.32], [0.5, 4.14, 2.35], [1.51, 5.22, 10.44], [5.63, 7.85, 5.24], [8.07, 7.79, 2.66], [11.61, 11.43, 3.34], [5.11, 3.94, 7.05], [10.76, 8.66, 8.07], [6.54, 2.68, 9.42], [0.35, 2.0, 6.95], [4.25, 1.16, 7.03], [0.28, 10.87, 9.0], [8.66, 2.85, 6.94], [9.95, 4.59, 0.78], [10.68, 5.52, 4.27], [8.37, 3.56, 2.74], [2.27, 5.18, 4.65], [7.98, 10.11, 5.13], [3.29, 4.99, 1.17], [2.23, 8.06, 5.18], [3.38, 7.34, 11.23], [4.58, 6.21, 9.01], [2.04, 2.26, 4.98], [2.16, 7.52, 7.97], [6.42, 10.74, 11.62], [3.91, 3.67, 9.77], [2.41, 0.17, 8.33], [11.29, 8.16, 2.18], [1.84, 4.8, 7.41], [8.11, 1.42, 11.34], [10.12, 8.25, 5.35], [0.96, 1.81, 9.77]]}}, "density": {"method": "The volume that VASP's r²SCAN+rVV10 gave after the learned potential's quench.", "known_error": "It was 4% from the measured density (root mean square) in 45 oxide glasses and dense films.", "g_per_cm3": 7.98}, "thermal_conductivity": {"method": "Calculated by the harmonic theory of Allen and Feldman, in r²SCAN+rVV10 without spin, by our plane-wave PAW DFT code. That relaxed the cell's atoms again at its volume, to 0.003 eV/Å, and found its force constants by perturbation theory, at 500 eV and Γ. They were interpolated to 4×4×4 wavevectors, with the long-ranged forces of the Born charges. A mode's diffusivity sums its couplings to the others by the heat flux, and we gave that sum's delta function a Gaussian's standard deviation of 0.92 meV, which is four spacings of the lower half of the modes. The modes have Bose–Einstein statistics, and the structure is frozen at every temperature. Anharmonicity, the long free paths of sound waves, any electrons' heat and a film's interfaces are left out.", "known_error": "It usually reads low, and it failed its check on films. For about 55 bulk oxide glasses at room temperature, it gave a median 0.8 of the measured value, and 0.65 to 1.1 for eight in ten. About a quarter of those were measured as diffusivities, which we multiplied by our own heat capacities. For 19 oxide and nitride films the median was 0.8 too, but that range was 0.5 to 1.6, and it predicted the changes between one laboratory's films no better than assuming none. In–Zn and In–Ga–Zn oxides read 0.45 to 0.75, and no oxide of Hf or Zr could be checked. Other temperatures are nearly unchecked, and the cold values can be much lower still, as Si₃N₄'s was at 100 K.", "at_300_k_w_per_m_k": 0.713, "along_x_y_and_z_at_300_k_w_per_m_k": [0.733, 0.706, 0.7], "by_temperature_w_per_m_k": {"100 K": 0.397, "150 K": 0.521, "200 K": 0.609, "250 K": 0.67, "300 K": 0.713, "400 K": 0.767, "500 K": 0.796, "600 K": 0.813}}, "dielectric_response": {"method": "Perturbation theory in r²SCAN+rVV10 by our DFT code, on a shifted 2×2×2 mesh, with the ions' part from the harmonic modes at Γ. One soft mode can dominate that part in a cell.", "known_error": "These weren't themselves checked against measurements. In 356 oxide cells both constants were a median 2% above those of a method in VASP, whose static constant erred by about 25% against measured oxides. That one was 1.6 to 1.8 times too high for five of nine films with much La or Zr, and only 0.4 to 0.6 of the four highest measured constants, those of Nb₂O₅, SrTa₂O₆, LaLuO₃ and a bismuth borate.", "electronic_dielectric_constant": 5.43, "static_dielectric_constant": 25.2, "mean_born_charges_e": {"Hf": 4.35, "La": 4.22, "N": -3.2, "O": -2.71}}, "run_times": ["r²SCAN+rVV10 relaxation, perturbation theory with a field and Allen–Feldman sums in our DFT code (101 atoms): 988 s on 16 vCPUs (AMD EPYC)."]}